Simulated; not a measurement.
{"formula": "MnFe3Ni6", "space_group": "P2_1/m", "property": "plasma frequency and Fermi velocity", "method": {"name": "r²SCAN", "program": "The DFT code and BoltzTraP2 26.3.1", "known_error": "In our tests on 28 metals, its plasma frequencies missed the measured ones by 13% in the median and were mostly too high, most of all in the magnets Fe and FeSn, at 1.7 and 2.6 times the measured."}, "notes": ["BoltzTraP2 interpolated the bands from 14378 irreducible k-points. The sums over the Fermi surface are at 300 K, without spin–orbit coupling. The plasma frequency is Drude's, unscreened. All electrons are taken to have one mean free path λ, which isn't calculated. Correlations that make electrons heavier are left out.", "These are the figures of the magnetic order that is given, and can change much with that order.", "The remaining notes are on the crystal's structure and ground state.", "r²SCAN puts the magnetic metals Cr, Fe and Co too low in energy beside many of their compounds, so one that has been made can seem unstable, most of all where that element is among its competing phases.", "r²SCAN can give a metal moments that are too large, or that the real one lacks, and can choose the wrong order."], "structure": {"cell": {"a": 7.859, "b": 3.584, "c": 7.97, "beta": 90.73}, "sites": [["Mn", "2e", 0.055, 0.25, 0.3893], ["Fe", "2e", 0.25, 0.25, 0.0045], ["Fe", "2e", 0.4446, 0.25, 0.5989], ["Fe", "2e", 0.6523, 0.25, 0.2046], ["Ni", "2e", 0.1476, 0.25, 0.7029], ["Ni", "2e", 0.3548, 0.25, 0.2963], ["Ni", "2e", 0.5492, 0.25, 0.9008], ["Ni", "2e", 0.7488, 0.25, 0.5052], ["Ni", "2e", 0.8457, 0.25, 0.8046], ["Ni", "2e", 0.9491, 0.25, 0.0955]], "relaxed_in": "r²SCAN", "starting_structure": "a calculated one from the Alexandria database"}, "values": {"plasma_frequency_eV": 5.42, "rms_fermi_velocity_1e5_m_per_s": 4.94, "resistivity_times_mean_free_path_1e-16_ohm_m2": 11.5, "lowest_plasma_frequency_eV": 5.21, "highest_plasma_frequency_eV": 5.74, "resistivity_times_mean_free_path_along_best_axis_1e-16_ohm_m2": 8.33, "resistivity_times_mean_free_path_along_worst_axis_1e-16_ohm_m2": 14.4, "spin_polarisation_of_current_percent": 77}, "ground_state": {"method": "r²SCAN", "program": "dft", "energy_above_hull_meV_per_atom": 25, "magnetic_order": "ferromagnetic"}, "notes_on_the_results": {"notes": ["The plasma frequency is 5.74 eV along b, 5.30 at 17° from a and 5.21 at 17° from the normal to the ab plane, with a root mean square of 5.42.", "The resistivity times λ is 8.33 × 10⁻¹⁶ Ω m² along b, 14.0 at 11° from a and 14.4 at 11° from the normal to the ab plane, with a harmonic mean of 11.5.", "The mean plasma frequency is 5.10 eV for the majority spin and 1.82 eV for the minority spin, which add in squares. In these sums the two spins have 0.14 and 0.38 states per eV and atom, with root-mean-square velocities of 8.92 and 1.95 × 10⁵ m/s. With one relaxation time, the current's spin polarisation is 77%, in favour of the majority spin."]}, "run_times": {"this_property": ["r²SCAN single point with band energies, 126 runs (20 atoms, 400 k-points, spin-polarised): from 42 s (bands at 196 k-points) to 3.5 min (bands at 197 k-points) on 16 vCPUs, summing to 3.0 h.", "BoltzTraP2, band interpolation and Boltzmann transport, 4 runs (20 atoms): from 16 s (24 bands, 96 irreducible k-points) to 48 s (26 bands, 1,862 irreducible k-points) on 4 vCPUs (Intel Xeon), summing to 2.1 min.", "BoltzTraP2, band interpolation and Boltzmann transport, 2 runs (20 atoms, 26 bands): 1.9 min (5,051 irreducible k-points) and 13 min (14,378 irreducible k-points) on 32 vCPUs.", "Together these used 56 vCPU-hours."]}}